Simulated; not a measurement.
{"formula": "CsTaVS5", "space_group": "P-1", "property": "orbital make-up of the electronic states", "method": {"name": "r²SCAN+rVV10, with Löwdin's projections of the states", "program": "our DFT code", "known_error": "In our tests on 61 crystals, our DFT code and VASP agreed within 0.05 eV on a centre and 1 point on a share nine times in ten, but another choice of orbitals often changes a share by 10 to 60% of itself, and typically moves a centre by 0.1 eV, or by 0.3 for an early metal's d and 0.7 for a metal's p."}, "notes": ["Our DFT code projects the states on free atoms' orbitals, made orthogonal by Löwdin's method, and our own script averages over energy, so counts and shares are approximate.", "A shell's centre is the mean energy of the middle 80% of its filled states, over all its element's atoms, and its marks are the means around their 10% and 90% points. Its count includes its share of the bonds, so a formally empty shell has one too.", "Energies are from the valence-band top, and states are counted down to −17 eV. A shell may have gaps between its marks, so its centre is a mean and needn't be a level. Weight in a distant band can pull a mark far out, and the centre too.", "The shares of the highest filled and the lowest empty state are means over any states that are degenerate with them. Those within 0.3 eV can differ, since a flatter band nearby can outweigh that state.", "The rest of the states lies in shells that aren't named, such as most elements' outer s, or in no orbital, as between the atoms. Most metals' empty p shells aren't projected on, so their neighbours' counts and shares take in part of that weight.", "The empty d shell of Cs isn't projected on, so the other atoms' shares take in part of that weight.", "These states are calculated without spin–orbit coupling, which would split Cs 5p and Ta 5d.", "The remaining notes are on the crystal's structure and ground state.", "Without a U, the gap in r²SCAN+rVV10 of a compound with moments on an open d shell can be several times too narrow.", "r²SCAN+rVV10 can choose the wrong magnetic order, or give one to a crystal that really has none."], "caution": "The crystal's structure or ground state is in some doubt; see the notes after the results.", "values": {"filled_shells": {"Cs 5p": {"electrons_per_atom": 6.0, "centre_eV": -8.05, "lower_mark_eV": -8.2, "upper_mark_eV": -7.6}, "Ta 5d": {"electrons_per_atom": 3.5, "centre_eV": null, "lower_mark_eV": null, "upper_mark_eV": -1.8}, "V 3d": {"electrons_per_atom": 3.7, "centre_eV": -2.62, "lower_mark_eV": -6.0, "upper_mark_eV": -0.2}, "S 3p": {"electrons_per_atom": 4.6, "centre_eV": -2.92, "lower_mark_eV": -4.7, "upper_mark_eV": -1.2}}, "shares_within_0.3_eV_of_the_valence_band_top_percent": {"V 3d": 66, "S 3p": 23, "Ta 5d": 8, "the rest": 3}, "shares_within_0.3_eV_of_the_conduction_band_bottom_percent": {"V 3d": 43, "S 3p": 26, "Ta 5d": 26, "the rest": 5}, "shares_of_the_highest_filled_state_percent": {"V 3d": 59, "S 3p": 28, "Ta 5d": 10, "the rest": 3}, "shares_of_the_lowest_empty_state_percent": {"Ta 5d": 68, "S 3p": 18, "V 3d": 4, "the rest": 10}}, "structure": {"cell": {"a": 7.125, "b": 7.552, "c": 8.992, "alpha": 64.34, "beta": 88.41, "gamma": 71.71}, "sites": [["Cs", "2i", 0.0981, 0.1672, 0.1812], ["Ta", "2i", 0.2574, 0.4647, 0.499], ["V", "2i", 0.4904, 0.5304, 0.1496], ["S", "2i", 0.0815, 0.2474, 0.5275], ["S", "2i", 0.187, 0.6799, 0.2007], ["S", "2i", 0.2726, 0.3624, 0.7974], ["S", "2i", 0.4234, 0.7213, 0.5285], ["S", "2i", 0.4289, 0.7605, 0.877]], "relaxed_in": "r²SCAN+rVV10", "starting_structure": "a calculated one from the Open Quantum Materials Database"}, "ground_state": {"method": "r²SCAN+rVV10", "program": "our DFT code", "energy_above_hull_meV_per_atom": 50, "magnetic_order": "antiferromagnetic", "kind_of_order_is_decided_in_this_method": false}, "notes_on_the_results": {"notes": ["Part of Ta 5d lies far down, among the s bands, which pull its lower mark down to −10.6 eV, and can pull its centre too, which comes out at −4.15 eV, so neither is given as a value.", "The highest energy at which Cs 5p holds most of the states is −7.92 eV, and the next band begins 2.55 eV above that.", "The remaining notes are on the crystal's structure and ground state.", "The magnetic order is undecided, since the lowest states are too close to rank with confidence.", "The gap depends on the order: in r²SCAN+rVV10 and on the same k-points, another state, with a net moment of 1.0 μB per formula unit, has a gap that is 0.11 eV narrower."]}, "run_times": {"this_property": ["Our DFT code, r²SCAN+rVV10 single point with density of states (32 atoms, 60 k-points, 315-point k-mesh for the density of states, spin-polarised): 6.9 min on 16 vCPUs (Intel Xeon)."]}}